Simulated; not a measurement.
{"formula": "TiRh3Al2", "space_group": "P4/mmm", "property": "Bader charges", "method": {"name": "r²SCAN, with Bader's analysis of the density", "program": "our DFT code", "known_error": "In our tests on over 100 crystals, our DFT code's and VASP's mean charges of an element differed by 0.01 e in the median, and by about 0.3 e at most, in perchlorates, where our DFT code's match a calculation with all the electrons."}, "notes": ["Sites are numbered by element in the order of the structure's list, and are given only where an element's atoms differ by 0.05 e or more.", "A Bader charge is not an oxidation state: in a salt it's usually smaller, and in an alloy it also counts how the atoms share the space.", "Our own script averages the atoms' charges, and gives any maximum of the density on a bond between two like atoms of a non-metal or metalloid to those atoms.", "Electrons between the atoms, as in an electride, count as an atom's unless the density has a maximum there."], "values": {"mean_charges_e": {"Ti": 1.52, "Rh": -1.81, "Al": 1.95}, "charges_of_unlike_sites_e": {"Rh1": -2.12, "Rh2": -1.65}, "mean_basin_volumes_Å3": {"Ti": 8.9, "Rh": 20.9, "Al": 5.7}}, "structure": {"cell": {"a": 3.06, "c": 8.851}, "sites": [["Ti", "1a", 0, 0, 0], ["Rh", "1d", 0.5, 0.5, 0.5], ["Rh", "2h", 0.5, 0.5, 0.1679], ["Al", "2g", 0, 0, 0.3381]], "relaxed_in": "r²SCAN", "starting_structure": "a calculated one from the Alexandria database"}, "ground_state": {"method": "r²SCAN", "program": "our DFT code", "energy_above_hull_meV_per_atom": 65, "magnetic_order": "none"}, "run_times": {"this_property": ["Our DFT code, r²SCAN single point with Bader charges (6 atoms, 1,024 k-points): 15 s on 4 vCPUs (AMD EPYC)."]}}